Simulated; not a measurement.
{"formula": "La6GeSe5", "space_group": "C2/m", "property": "relaxed structure and formation energy", "method": {"name": "r²SCAN+rVV10", "program": "dft"}, "notes": ["A learned potential took the relaxation's first steps, and DFT finished it. No distortion of lower symmetry was looked for, except any that an order of spins or orbitals brings, so the crystal may be unstable against one.", "The hull is built from a list of measured and predicted phases of these elements, in the same method. Most of those were relaxed by a learned potential and then loosely by DFT, which in a few left the potential's cell as it was.", "The states at the Fermi level are averaged over about 0.1 eV.", "A label such as La1 counts that element's sites, in the structure's order.", "The formation energy is relative to double hcp La, diamond Ge and trigonal Se.", "Our list of phases has no other structure of this formula, so none was compared."], "values": {"formation_energy_eV_per_atom": -2.113, "energy_above_hull_meV_per_atom": 0, "cohesive_energy_eV_per_atom": 5.69, "band_gap_eV": 0.0, "states_at_fermi_level_per_eV_per_atom": 0.44, "unenhanced_sommerfeld_coefficient_mJ_per_K2_per_mol_of_atoms": 1.04, "density_g_per_cm3": 6.29, "volume_Å3_per_atom": 28.62, "magnetic_order": "none", "dimensions_of_bonding": 3, "is_polar": false, "nearest_neighbours_Å": {"La–Ge": 3.01, "La–Se": 3.06}, "neighbours": {"La1": "1 Ge at 3.01 Å and 5 Se (2 at 3.06, 2 at 3.07 and 1 at 3.11 Å)", "La2": "1 Ge at 3.01 Å and 5 Se (4 at 3.06 and 1 at 3.10 Å)", "Ge": "6 La at 3.01 Å [octahedron]", "Se1": "6 La (4 at 3.06 and 2 at 3.11 Å)", "Se2": "6 La at 3.06 Å", "Se3": "6 La (2 at 3.06, 2 at 3.07 and 2 at 3.10 Å)"}, "lowest_mixture_of_other_formulas": [{"formula": "La5GeSe4", "space_group": "I4/m", "share_of_atoms": 0.833, "formation_energy_eV_per_atom": -2.077, "structure_is_from": "Alexandria"}, {"formula": "LaSe", "space_group": "Fm-3m", "share_of_atoms": 0.167, "formation_energy_eV_per_atom": -2.274, "structure_is_from": "the Materials Project"}], "energy_above_that_mixture_meV_per_atom": -3}, "structure": {"cell": {"a": 7.487, "b": 12.969, "c": 7.502, "beta": 109.44}, "sites": [["La", "4i", 0.2457, 0, 0.7541], ["La", "8j", 0.2457, 0.1637, 0.2459], ["Ge", "2a", 0, 0, 0], ["Se", "2d", 0, 0.5, 0.5], ["Se", "4g", 0, 0.3332, 0], ["Se", "4h", 0, 0.1677, 0.5]], "relaxed_in": "r²SCAN+rVV10", "before_relaxation": {"source": "a calculated one from the Alexandria database", "space_group": "C2/m", "cell": {"a": 7.516, "b": 13.02, "c": 7.527, "beta": 109.41}, "sites": [["La", "4i", 0.2462, 0, 0.7537], ["La", "8j", 0.2461, 0.164, 0.2466], ["Ge", "2a", 0, 0, 0], ["Se", "2d", 0, 0.5, 0.5], ["Se", "4g", 0, 0.3332, 0], ["Se", "4h", 0, 0.1675, 0.5]]}}, "notes_on_the_results": {"notes": ["Through its 5 Se, each La shares edges with 8 La, and corners with 9 La (La–Se–La 88 to 180°). That count leaves out Ge.", "The relaxed crystal is itself among the listed phases, one from Alexandria.", "No lower state came from starting with parallel spins."], "on_the_method": {"known_error": "On compounds with a large volume per atom in our tests, it missed measured formation enthalpies by 0.06 eV per atom and volumes by 1.7% on average. Its competing phases and elements may have used any of our builds. Put on one zero, their energies agreed within 0.13 meV per atom in nine of ten, but about one magnetic run in fifty ended in another state."}}, "run_times": {"relaxation_and_ground_state": ["The learned potential PET-MAD, first guess at the structure, which DFT may not use (12 atoms): 17 s on 4 vCPUs (AMD EPYC).", "r²SCAN+rVV10 single point (12 atoms, 3×3×3 k-mesh, spin-polarised): 23 s on 4 vCPUs (AMD EPYC).", "r²SCAN+rVV10 single point, 4 runs (12 atoms): from 9 s (96 k-points, light settings) to 18 s (294 k-points) on 16 vCPUs (AMD EPYC), summing to 57 s.", "r²SCAN+rVV10 relaxation (12 atoms, 5×5×5 k-mesh, 4 steps): 19 s on 16 vCPUs (AMD EPYC).", "r²SCAN+rVV10 single point with band energies (12 atoms, 135 k-points, bands at 211 k-points): 24 s on 16 vCPUs (AMD EPYC).", "Together these used 29 vCPU-minutes."]}}